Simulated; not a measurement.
{"formula": "(ClO2)GeF5", "space_group": "C222_1", "property": "band gap", "method": {"name": "HSE06, without phonons or spin–orbit coupling, but for the values that name the coupling", "program": "dft", "known_error": "In our tests on 31 oxides and halides of Zn, Cd, Ga, In, Ge, Sn or Sb, HSE06's gap was nearly always narrower than the measured one, by 0.55 eV on average."}, "notes": ["Coordinates of k are in the reciprocal axes of the conventional cell."], "values": {"band_gap_eV": 3.93, "gap_type": "indirect", "valence_top_at": "zone-boundary point k = (0.5, 0.5, 0)", "conduction_bottom_at": "Γ", "least_direct_gap_eV": 3.98, "least_direct_gap_at": "Γ", "band_gap_with_spin_orbit_eV": 3.93}, "structure": {"cell": {"a": 7.408, "b": 14.515, "c": 8.811}, "sites": [["Ge", "8c", 0.1153, 0.1155, 0.433], ["Cl", "4b", 0, 0.3879, 0.25], ["Cl", "4b", 0, 0.725, 0.25], ["O", "8c", 0.0693, 0.3244, 0.6249], ["O", "8c", 0.0928, 0.4369, 0.3643], ["F", "4a", 0.9755, 0, 0], ["F", "4b", 0, 0.0805, 0.25], ["F", "8c", 0.087, 0.1622, 0.0026], ["F", "8c", 0.1844, 0.2213, 0.3472], ["F", "8c", 0.1952, 0.4429, 0.8667], ["F", "8c", 0.2211, 0.1394, 0.6131]], "relaxed_in": "r²SCAN+rVV10", "starting_structure": "a calculated one from the Materials Project"}, "ground_state": {"method": "r²SCAN+rVV10", "program": "dft", "energy_above_hull_meV_per_atom": 0, "band_gap_eV": 2.45, "magnetic_order": "none"}, "notes_on_the_results": {"notes": ["Spin–orbit coupling doesn't change the gap in r²SCAN on this structure, and so is taken not to change HSE06's."]}, "run_times": {"this_property": ["HSE06 single point with band energies (36 atoms, 3×3×3 k-mesh, bands at 5 k-points): 56 s on 16 vCPUs (AMD EPYC).", "r²SCAN single point (36 atoms, 3×3×3 k-mesh): 26 s on 4 vCPUs (AMD EPYC).", "r²SCAN single point (36 atoms, 90 k-points): 20 s on 16 vCPUs (AMD EPYC).", "r²SCAN single point with band energies, 2 runs (36 atoms, 3×3×3 k-mesh): 14 s (bands at 19 k-points) and 27 s (bands at 45 k-points) on 16 vCPUs (AMD EPYC).", "r²SCAN+SOC single point with band energies (36 atoms, 3×3×3 k-mesh, with a search for the band edges over many further k-points): 2.0 min on 16 vCPUs (AMD EPYC).", "Together these used 65 vCPU-minutes.", "Of these, the runs added for a study of the band edges with spin–orbit coupling (methods run: r²SCAN, r²SCAN+SOC) used 50 vCPU-minutes.", "A calculation may also rest on runs that weren't added for it."]}}